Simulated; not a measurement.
{"formula": "Fe2B", "space_group": "I4/mcm", "property": "a calculation that gave no result", "of": "relaxed structure and ground state", "method": {"name": "r²SCAN-L", "program": "VASP 6.6.1", "in_general": "The crystal is relaxed with density functional theory in VASP, a plane-wave PAW code, using r²SCAN-L, a meta-GGA functional that takes the density's Laplacian in place of the orbitals' kinetic energy, with spin. DFT starts from a learned potential's guess (PET-MAD or PET-OMat) where that lies near the starting structure, and from the starting structure too where the guess goes far. A few collinear magnetic orders are tried wherever a moment survives, and the relaxation keeps the starting symmetry unless such an order lowers it. All this is at 0 K, for perfectly ordered crystals, without zero-point energy, spin–orbit coupling, a Hubbard U or long-range dispersion forces. VASP gives the energies, forces and stresses, and our own optimiser moves the atoms and the cell, with the stress corrected for the finite cutoff. With moments it converges badly in VASP at these settings. In our tests on 16 small magnets a tenth of its runs failed, and only four crystals had a result after four or more hours on 16 CPUs. Four elements that it doesn't take here converged in it to energies that seem too low by over 0.1 eV per atom, and a compound could do the same."}, "notes": ["Its times may leave out other runs that it had begun."], "structure": {"relaxed_in": null, "starting_structure": "a measured one from the Crystallography Open Database", "before_relaxation": {"space_group": "I4/mcm", "cell": {"a": 5.109, "c": 4.249}, "sites": [["Fe", "8h", 0.1661, 0.6661, 0], ["B", "4a", 0, 0, 0.25]]}}, "notes_on_the_results": {"notes": ["The electrons settled in another state when the bands were calculated."]}, "run_times": {"this_calculation": ["VASP, r²SCAN-L single point, 12 runs (light settings): from 97 s (6 atoms, 8×8×8 k-mesh) to 41 min (6 atoms, 360 k-points, spin-polarised) on 4 vCPUs, summing to 2.4 h.", "VASP, r²SCAN-L single point, 7 runs (spin-polarised): from 6.4 min (12 atoms, 256 k-points, light settings) to 61 min (12 atoms, 500 k-points) on 16 vCPUs, summing to 3.5 h.", "The learned potential PET-OMat, finite-difference Hessian to precondition DFT's relaxation, 5 runs: from 10 s (6 atoms) to 14 s (12 atoms) on 4 vCPUs (AMD EPYC), summing to 59 s.", "VASP, r²SCAN-L relaxation, 3 runs (spin-polarised): from 7.9 min (6 atoms, 7×7×7 k-mesh, 4 steps) to 92 min (12 atoms, 180 k-points, 7 steps) on 16 vCPUs, summing to 2.5 h.", "VASP, r²SCAN-L relaxation (12 atoms, 500 k-points, spin-polarised, 5 steps): 1.9 h on 32 vCPUs (AMD EPYC).", "VASP, r²SCAN-L relaxation, with its SCF unconverged, 2 runs (12 atoms, 180 k-points, spin-polarised): 67 to 76 min each on 16 vCPUs (AMD EPYC).", "VASP, check of an input that wasn't run, unfinished: 2 s on 16 vCPUs (AMD EPYC).", "VASP, r²SCAN-L single point with band energies, 3 runs (6 atoms, 864 k-points, bands at 216 k-points, spin-polarised): 7.0 to 13 min each on 16 vCPUs (AMD EPYC), summing to 28 min.", "Together these used 213 vCPU-hours."]}}